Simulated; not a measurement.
{"formula": "CaZrSiO5", "space_group": "C2/c", "property": "effective masses", "method": {"name": "r²SCAN without spin–orbit coupling or phonons, as the bare bands' conductivity masses, averaged over each edge's carriers at 300 K", "program": "The DFT code and BoltzTraP2 26.3.1", "known_error": "In our tests against HSE06 with spin–orbit coupling, r²SCAN's mean masses were 8% off for the electrons of 12 semiconductors and 13% off for the holes of nine, which were mostly too light."}, "notes": ["A carrier's mass is the harmonic mean over directions.", "The distance to the next band is the least at one k-point, among the states within 0.1 eV of the edge.", "Values are capped at 50 mₑ. A heavier mass is only rough, and the interpolation's noise can make it far too light.", "Coordinates of k are in the reciprocal axes of the conventional cell.", "The remaining notes are on the crystal's structure and ground state.", "The gap in r²SCAN is typically 20 to 30% too narrow, by our tests."], "values": {"electron_mass_mₑ": 1.2, "electron_masses_by_direction_mₑ": {"at 7° from c": 0.71, "at 7° from the normal to the bc plane": 1.8, "along b": 2.1}, "electron_density_of_states_mass_mₑ": 1.3, "effective_density_of_conduction_states_at_300_K_per_cm3": 3.8e+19, "conduction_bottom_at": "Γ", "distance_to_the_next_conduction_band_eV": 0.4, "hole_mass_mₑ": 1.6, "hole_masses_by_direction_mₑ": {"along c": 0.55, "normal to the bc plane": 35, "along b": "over 50"}, "hole_density_of_states_mass_mₑ": 8.5, "effective_density_of_valence_states_at_300_K_per_cm3": 6.3e+20, "valence_top_at": "zone-boundary point k = (0, 1, 0)", "distance_to_the_next_valence_band_eV": 0.03}, "structure": {"cell": {"a": 6.745, "b": 8.947, "c": 7.383, "beta": 113.17}, "sites": [["Ca", "4e", 0, 0.3353, 0.25], ["Zr", "4a", 0, 0, 0], ["Si", "4e", 0, 0.6792, 0.25], ["O", "4e", 0, 0.0881, 0.25], ["O", "8f", 0.1081, 0.2147, 0.6318], ["O", "8f", 0.1734, 0.4343, 0.9072]], "relaxed_in": "r²SCAN", "starting_structure": "a calculated one from the Alexandria database"}, "ground_state": {"method": "r²SCAN", "program": "dft", "energy_above_hull_meV_per_atom": 21, "magnetic_order": "none"}, "notes_on_the_results": {"notes": ["Holes, whose edge lies at the zone-boundary point k = (0, 1, 0): 0.55 mₑ along c, 34.8 normal to the bc plane and 57 along b, with a harmonic mean of 1.61. Their density-of-states mass, with all bands and valleys, is 8.54 mₑ. At the edge's own wavevector, the next band lies 0.21 eV lower. Among the states within 0.1 eV of the edge, that vertical distance falls to about 0.03 eV."]}, "run_times": {"this_property": ["r²SCAN single point with band energies, 5 runs (16 atoms, 45 k-points): from 9 s (bands at 88 k-points) to 22 s (bands at 320 k-points) on 16 vCPUs (AMD EPYC), summing to 83 s.", "BoltzTraP2, band interpolation and Boltzmann transport (16 atoms, 8 bands, 607 irreducible k-points): 7 s on 4 vCPUs (AMD EPYC).", "Together these used 23 vCPU-minutes."]}}